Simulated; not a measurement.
{"formula": "Ti5Zn4Ga", "space_group": "P4/mmm", "property": "optical response and colour of a metal", "method": {"name": "r²SCAN", "program": "dft", "known_error": "In our tests on 21 metals, its reflectance near 633 nm missed the measured one by 4 percentage points in the median, but by 19 to 28 in copper, TiN and AuAl₂, and in an earlier test by 38 in VN."}, "notes": ["The spectrum is that of independent particles, without local fields or spin–orbit coupling. The free electrons' damping isn't calculated, but taken as 0.1 eV. The transitions between bands are smeared by 0.1 eV, and their lifetimes, which would smooth peaks and dips, are left out.", "A reflectance is a flat surface's at normal incidence, and the colour is that of its mirror reflection in daylight. They and ε are means over polarisations. The film is free-standing and has that mean ε, and the sunlight is AM1.5G. The sphere is far smaller than the wavelength, and a value for a range is a mean over photon energy. The dip is the lowest clear local minimum from 390 to 750 nm, and its place is only rough.", "These are the figures of the magnetic order that is given, and can change much with that order. The plasma energy and colour can be far off if the moments are false.", "The lowest plasmon is taken as the first energy at which ε₁ rises through zero with an ε₂ under 2, or under 5 if that zero is sharp. The strongest peak of energy loss can lie far higher. Over 8 eV ε₁ often grazes zero, so the plasmon can be many eV wide, and another zero could have counted. Its energy hasn't been tested against measurement.", "The remaining notes are on the crystal's structure and ground state.", "r²SCAN can give a metal moments that are too large, or that the real one lacks, and can choose the wrong order."], "caution": "The crystal's structure or ground state is in some doubt; see the notes after the results.", "values": {"unscreened_plasma_energy_of_free_electrons_eV": 4.3, "least_unscreened_plasma_energy_over_polarisations_eV": 2.95, "polarisation_of_plasmon_and_onset": "across c", "lowest_plasmon_eV": 15.12, "interband_onset_eV": null, "reflectance_percent": {"450 nm": 49, "550 nm": 50, "633 nm": 52, "650 nm": 52}, "permittivity_at_633_nm": {"ε1": 0.34, "ε2": 18}, "dip_in_reflectance": {"wavelength_nm": 470, "reflectance_percent": 48}, "interband_ε2": {"0.5 eV": 41, "0.75 eV": 31, "1 eV": 26, "1.25 eV": 24, "1.5 eV": 22, "2 eV": 17, "3 eV": 15, "5 eV": 6.8}, "colour_CIELAB": {"L*": 76, "a*": 1, "b*": 1, "C*": 2}, "sunlight_absorbed_by_an_opaque_piece_percent": 44, "daylight_through_a_10_nm_film_percent": 27, "width_of_hyperbolic_range_eV": 0.0, "absorption_of_a_small_sphere_in_water_um2_per_um3": {"400 to 700 nm": 16, "700 to 1350 nm": 6.1}, "mean_interband_ε2_from_800_to_2500_nm": 28}, "structure": {"cell": {"a": 2.807, "c": 19.54}, "sites": [["Ti", "1a", 0, 0, 0], ["Ti", "2g", 0, 0, 0.1992], ["Ti", "2g", 0, 0, 0.398], ["Zn", "2h", 0.5, 0.5, 0.0995], ["Zn", "2h", 0.5, 0.5, 0.2986], ["Ga", "1d", 0.5, 0.5, 0.5]], "relaxed_in": "r²SCAN", "starting_structure": "a calculated one from the Alexandria database"}, "ground_state": {"method": "r²SCAN", "program": "dft", "energy_above_hull_meV_per_atom": 20, "magnetic_order": "ferrimagnetic", "kind_of_order_is_decided_in_this_method": false}, "notes_on_the_results": {"notes": ["The free electrons' plasma energy is 4.30 eV (4.8 across c and 2.9 along c). The plasmon is given for light polarised across c, where the crystal conducts best. That polarisation's ε₁ first rises through zero at 1.69 eV, but with an ε₂ of 18 that is too damped to count as a plasmon. The lowest zero that is sharp, or has little loss, is the plasmon at 15.12 eV.", "Up to 8 eV, the mean ε₂ of the transitions between bands has a local peak of 12 at 6.0 eV. For light polarised across c, the ε₂ of the transitions between bands is already over 1 at 0.3 eV, the lowest energy that is looked at, so no onset is given. A clear window, in which it stays under 1 just above the plasmon, is looked for only where the plasmon lies under 5 eV.", "At 633 nm, by axis, ε is 1.1 + 17i across c and −1.2 + 19i along c. Depending on the polarisation, it reflects 50% across c and 54% along c, a contrast of 4 points.", "Between 0.5 and 5 eV, a small sphere of it in water absorbs with its most prominent peak at 4.48 eV, where its cross-section for each volume is 51 μm² per μm³ and ε is 0.92 + 5.6i for the polarisation that absorbs most. The sphere's plasmon needs ε₁ near −3.5 and a small ε₂.", "From 1.70 eV to 2.87 eV, ε₁ is negative for one polarisation and positive for another, and that is the widest of several such stretches. But to count as hyperbolic it has to be larger in size than ε₂ in both, and no such range is 0.05 eV wide. Within that stretch it comes nearest at 2.52 eV, where ε is 2.8 + 16i across c and −2.3 + 14i along c.", "The remaining notes are on the crystal's structure and ground state.", "The magnetic order is undecided, since the lowest states are too close to rank with confidence."]}, "run_times": {"this_property": ["r²SCAN single point with independent-particle optics (10 atoms, 1,024 k-points, 512-point k-mesh for the optics, 136 bands, k·p interpolation between the k-points, spin-polarised): 98 s on 16 vCPUs (AMD EPYC)."]}}